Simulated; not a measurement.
{"formula": "RbAgMoCl6", "space_group": "P312", "property": "relaxed structure and formation energy", "method": {"name": "r²SCAN+U+rVV10 (U = 2.7 eV on Mo)", "program": "dft", "known_error": "On oxides and halides with a U in our tests, it missed measured formation enthalpies by 0.03 eV per atom and volumes by 2% on average. Its competing phases and elements may have used any of our builds. Put on one zero, their energies agreed within 0.13 meV per atom in nine of ten, but about one magnetic run in fifty ended in another state."}, "notes": ["A learned potential took the relaxation's first steps, and DFT finished it. No distortion of lower symmetry was looked for, except any that an order of spins or orbitals brings, so the crystal may be unstable against one.", "The hull is built from a list of measured and predicted phases of these elements, in the same method. Most of those were relaxed by a learned potential and then loosely by DFT, which in a few left the potential's cell as it was.", "The energies of the metals with a U, and of O₂, F₂ and Cl₂, each have a shift that is fitted to measured formation enthalpies.", "The formation energy is relative to bcc Rb, fcc Ag, Mo's fitted energy and Cl₂'s fitted energy.", "Our list of phases has no other structure of this formula, so none was compared.", "r²SCAN+U+rVV10 can choose the wrong magnetic order, or give one to a crystal that really has none."], "caution": "Some of these results are doubtful; see the notes after them.", "structure": {"cell": {"a": 6.717, "c": 6.957}, "sites": [["Rb", "1a", 0, 0, 0], ["Ag", "1d", "1/3", "2/3", 0.5], ["Mo", "1f", "2/3", "1/3", 0.5], ["Cl", "6l", 0.3818, 0.0353, 0.7007]], "relaxed_in": "r²SCAN+U+rVV10 (U = 2.7 eV on Mo)", "before_relaxation": {"source": "a calculated one from the Alexandria database", "space_group": "P312", "cell": {"a": 6.909, "c": 7.004}, "sites": [["Rb", "1a", 0, 0, 0], ["Ag", "1d", "1/3", "2/3", 0.5], ["Mo", "1f", "2/3", "1/3", 0.5], ["Cl", "6l", 0.3919, 0.0401, 0.6978]]}}, "values": {"formation_energy_eV_per_atom": -1.225, "energy_above_hull_meV_per_atom": 78, "band_gap_eV": 0.2, "gap_is_direct": false, "least_direct_gap_eV": 0.29, "density_g_per_cm3": 3.07, "volume_Å3_per_atom": 30.21, "magnetic_order": "ferromagnetic", "kind_of_order_is_decided_in_this_method": false, "net_moment_μB_per_formula_unit": 2.0, "dimensions_of_bonding": 3, "is_polar": false, "nearest_neighbours_Å": {"Mo–Cl": 2.41, "Ag–Cl": 2.72, "Rb–Cl": 3.22}, "neighbours": {"Rb": "6 Cl at 3.22 Å [RbCl₆ octahedron, angles 83 to 102°]", "Ag": "6 Cl at 2.72 Å [AgCl₆ octahedron, angles 76 to 96°]", "Mo": "6 Cl at 2.41 Å [MoCl₆ octahedron]", "Cl": "1 Mo at 2.41 Å, 1 Ag at 2.72 Å (Mo–Cl–Ag 98°) and 1 Rb at 3.22 Å"}, "shortest_distances_of_other_pairs_Å": {"Ag–Mo": 3.88}, "lowest_mixture_of_other_formulas": [{"formula": "Rb2MoCl6", "space_group": "Fm-3m", "share_of_atoms": 0.5, "formation_energy_eV_per_atom": -1.708, "structure_is_by_analogy": true}, {"formula": "MoCl3", "space_group": "C2/m", "share_of_atoms": 0.222, "formation_energy_eV_per_atom": -1.308, "structure_is_from": "the Materials Project"}, {"formula": "Ag3Cl5", "space_group": "C2/m", "share_of_atoms": 0.148, "formation_energy_eV_per_atom": -0.551, "structure_is_by_analogy": true}, {"formula": "Ag3Cl4", "space_group": "P-1", "share_of_atoms": 0.13, "formation_energy_eV_per_atom": -0.596, "structure_is_by_analogy": true}], "energy_above_that_mixture_meV_per_atom": 78}, "notes_on_the_results": {"notes": ["Another state ties with parallel spins, which are shown by convention.", "Through its 6 Cl, Ag shares edges with 3 Mo. Through its 6 Cl, Mo shares edges with 3 Ag. That count leaves out Rb.", "The magnetic order is undecided, since the lowest states are too close to rank with confidence.", "The gap depends on the order: in r²SCAN+U+rVV10 and on the same k-points, another state, with opposed spins and no net moment, has a gap that is 0.06 eV wider.", "Occupations of the d shells' natural orbitals, out of 1 for each spin, with U = 2.7 eV on Mo: Mo, majority 0.98 × 2, 0.42 × 2, 0.39 and minority 0.36 × 2, 0.17, 0.14 × 2.", "The electrons with a U may settle in several states, and this is the lowest that a search found in this cell.", "The band gap is indirect, from a point near k = (0.34, 0.33, 0.08) to Γ. Both edges of the gap belong to the majority spin. The least direct gap within one spin lies at Γ. Here k is in the reciprocal axes of the conventional cell.", "The gap in r²SCAN+U+rVV10 may be too narrow, but a U on Mo or W can also open a gap in a crystal that is really a metal."]}, "run_times": {"relaxation_and_ground_state": ["The learned potential PET-MAD, first guess at the structure, which DFT may not use (9 atoms): 10 s on 4 vCPUs (Intel Xeon).", "r²SCAN+U+rVV10 single point, 11 runs (spin-polarised): from 20 s (9 atoms, 3×3×3 k-mesh, light settings) to 72 s (9 atoms, 4×4×4 k-mesh) on 4 vCPUs (Intel Xeon), summing to 6.9 min.", "r²SCAN+U+rVV10 single point, 5 runs (spin-polarised): from 14 s (9 atoms, 192 k-points) to 33 s (18 atoms, 32 k-points, light settings) on 16 vCPUs (Intel Xeon), summing to 1.7 min.", "r²SCAN+U+rVV10 search for the lowest filling of the orbitals, 2 runs (9 atoms, 12 k-points, spin-polarised, light settings): 27 s to 2.9 min each on 4 vCPUs (Intel Xeon).", "r²SCAN+U+rVV10 single point, 3 runs (9 atoms): from 28 s (4×4×4 k-mesh, light settings) to 2.7 min (4×4×4 k-mesh, spin-polarised) on 4 vCPUs (Intel Xeon), summing to 4.3 min.", "r²SCAN+U+rVV10 relaxation (9 atoms, 81 k-points, spin-polarised, 6 steps): 27 s on 16 vCPUs (Intel Xeon).", "r²SCAN+U+rVV10 single point with band energies, 3 runs (9 atoms, 150 k-points, spin-polarised): from 15 s (bands at 15 k-points) to 17 s (bands at 21 k-points) on 16 vCPUs (Intel Xeon), summing to 49 s.", "Together these used 1.8 vCPU-hours."]}}